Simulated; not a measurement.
{"formula": "Zr3Fe5Co3Al", "space_group": "R3m", "property": "electric field gradients and quadrupole couplings", "method": {"name": "r²SCAN", "program": "dft", "known_error": "In our tests on 74 crystals, none a known magnet or with a U, 83 quadrupole couplings lay typically 10% from the measured ones, but small ones can be far off, and in four salts with nearly degenerate d orbitals Fe's Mössbauer splittings were mostly 1.6 to 3 times too large."}, "notes": ["The gradients are for atoms at rest. Vzz is the tensor's principal value of largest size. A coupling is the size of eQVzz/h, for the isotope's tabulated quadrupole moment Q (Stone, IAEA, INDC(NDS)-0833, 2021). A site's number counts its element's sites in the structure's order.", "The gradients are those of the magnetic state, whose order, uneven filling of the orbitals or slight distortion can give a site a gradient or an asymmetry that the structure's symmetry forbids. Where it makes a site's atoms differ, the largest is given. An NQR line leaves out the hyperfine field of that order, which would split it.", "The remaining notes are on the crystal's structure and ground state.", "r²SCAN puts the magnetic metals Cr, Fe and Co too low in energy beside many of their compounds, so one that has been made can seem unstable, most of all where that element is among its competing phases.", "r²SCAN can give a metal moments that are too large, or that the real one lacks, and can choose the wrong order."], "caution": "Some of these results are doubtful; see the notes after them.", "values": {"sites": {"Zr1": {"Vzz_1e21_V_per_m2": 1.19, "asymmetry": 0.0, "isotope": "91Zr", "quadrupole_coupling_size_MHz": 5.05, "highest_NQR_line_MHz": 1.52}, "Zr2": {"Vzz_1e21_V_per_m2": 0.54, "asymmetry": 0.0, "isotope": "91Zr", "quadrupole_coupling_size_MHz": 2.32, "highest_NQR_line_MHz": 0.695}, "Zr3": {"Vzz_1e21_V_per_m2": 1.22, "asymmetry": 0.0, "isotope": "91Zr", "quadrupole_coupling_size_MHz": 5.2, "highest_NQR_line_MHz": 1.56}, "Fe1": {"Vzz_1e21_V_per_m2": -4.83, "asymmetry": 0.0}, "Fe2": {"Vzz_1e21_V_per_m2": -4.21, "asymmetry": 0.0}, "Fe3": {"Vzz_1e21_V_per_m2": -5.99, "asymmetry": 0.15}, "Co": {"Vzz_1e21_V_per_m2": -4.8, "asymmetry": 1.0, "isotope": "59Co", "quadrupole_coupling_size_MHz": 48.8, "highest_NQR_line_MHz": 9.33}, "Al": {"Vzz_1e21_V_per_m2": -0.04}}}, "structure": {"cell": {"a": 4.929, "c": 23.99}, "sites": [["Zr", "3a", 0, 0, 0], ["Zr", "3a", 0, 0, 0.125], ["Zr", "3a", 0, 0, 0.5052], ["Fe", "3a", 0, 0, 0.3154], ["Fe", "3a", 0, 0, 0.8126], ["Fe", "9b", 0.1666, 0.8334, 0.8983], ["Co", "9b", 0.168, 0.832, 0.3964], ["Al", "3a", 0, 0, 0.628]], "relaxed_in": "r²SCAN", "starting_structure": "a calculated one, made by putting other elements into a structure from the Materials Project or the Crystallography Open Database and relaxing it with the learned potential PET-OMat"}, "ground_state": {"method": "r²SCAN", "program": "dft", "energy_above_hull_meV_per_atom": 84, "magnetic_order": "ferrimagnetic"}, "notes_on_the_results": {"notes": ["By Löwdin's projections, Al's p orbital along the axis of Vzz holds 0.91 electrons, and the two across it 0.91 each on average. These counts move charge from anions to cations, so they compare only between sites with like neighbours, and to about 0.03 electron. In our tests an imbalance of under 0.2 electron followed the gradient poorly.", "At Zr1, Zr2, Zr3, Fe1, Fe2, Fe3 and Co, a coarser mesh of k-points may change the gradient by up to a quarter, or by 0.04 × 10²¹ V/m² where it is small.", "At Al the asymmetry comes out as 0.00, with Vzz along c (towards a neighbouring Zr), and 27Al's coupling and highest NQR line as 0.138 and 0.041 MHz. Only Vzz is given as a value, and it shows only that the gradient is near zero, since in a metal so small a one may be mostly the k-mesh's noise.", "Where the asymmetry is near 1, Vzz's sign and axis say little."]}, "run_times": {"this_property": ["r²SCAN single point with electric field gradients, 2 runs (12 atoms, spin-polarised): 49 s (500 k-points) and 95 s (1,323 k-points) on 16 vCPUs (AMD EPYC).", "r²SCAN single point (12 atoms, 784 k-points, spin-polarised): 85 s on 16 vCPUs (AMD EPYC).", "Together these used 61 vCPU-minutes."]}}